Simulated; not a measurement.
{"formula": "CaScAu2Ga2", "space_group": "P-3m1", "property": "electric field gradients and quadrupole couplings", "method": {"name": "r²SCAN", "program": "dft", "known_error": "These runs use's own PAW data, which differ from the ground state's."}, "notes": ["The gradients are for atoms at rest. Vzz is the tensor's principal value of largest size. A coupling is the size of eQVzz/h, for the isotope's tabulated quadrupole moment Q (Stone, IAEA, INDC(NDS)-0833, 2021).", "Spin–orbit coupling is left out, which can move the gradients at and beside Au. In our tests it moved some heavy elements' by next to nothing, and Bi's in Bi₂Se₃ by over half."], "caution": "Some of these results are doubtful; see the notes after them.", "values": {"sites": {"Ca": {"Vzz_1e21_V_per_m2": -1.41, "asymmetry": 0.0, "isotope": "43Ca", "quadrupole_coupling_size_MHz": 1.39, "highest_NQR_line_MHz": 0.298}, "Sc": {"Vzz_1e21_V_per_m2": 1.08, "asymmetry": 0.0, "isotope": "45Sc", "quadrupole_coupling_size_MHz": 5.75, "highest_NQR_line_MHz": 1.23}, "Au": {"Vzz_1e21_V_per_m2": 32.9, "asymmetry": 0.0, "Vzz_axis": "along c", "isotope": "197Au", "quadrupole_coupling_size_MHz": 435, "highest_NQR_line_MHz": 218}, "Ga": {"Vzz_1e21_V_per_m2": 13.1, "asymmetry": 0.0, "isotope": "69Ga", "quadrupole_coupling_size_MHz": 54.1, "highest_NQR_line_MHz": 27.0}}}, "structure": {"cell": {"a": 4.47, "c": 6.997}, "sites": [["Ca", "1a", 0, 0, 0], ["Sc", "1b", 0, 0, 0.5], ["Au", "2d", "1/3", "2/3", 0.2937], ["Ga", "2d", "1/3", "2/3", 0.7094]], "relaxed_in": "r²SCAN", "starting_structure": "a calculated one from the Alexandria database"}, "ground_state": {"method": "r²SCAN", "program": "dft", "energy_above_hull_meV_per_atom": 0, "magnetic_order": "none"}, "notes_on_the_results": {"notes": ["By Löwdin's projections in the DFT code, Au's d orbitals hold 9.55 electrons, and dxy + dx²−y² − (dxz + dyz)/2 − dz² is −0.06, with z along the axis of Vzz. These counts move charge from anions to cations, so they compare only between sites with like neighbours, and to about 0.03 electron. A positive imbalance makes Vzz more positive, but uneven p orbitals, which aren't counted, often outweigh it.", "The gradient at Au is less sure than the known error says. Those of linear gold(I) were 11 to 38% too small, and those of square-planar gold(III) up to 1.9 mm/s off, most of all where the measured one is near zero.", "At Ca, Sc and Ga, a coarser mesh of k-points may change the gradient by up to a quarter, or by 0.04 × 10²¹ V/m² where it is small."]}, "run_times": {"this_property": ["r²SCAN single point with electric field gradients (6 atoms, 3,600 k-points): 1.8 min on 4 vCPUs (Intel Xeon).", "r²SCAN single point with electric field gradients on a coarser k-mesh as a check (6 atoms, 1,764 k-points): 37 s on 4 vCPUs (Intel Xeon).", "r²SCAN single point (6 atoms, 847 k-points): 18 s on 4 vCPUs (AMD EPYC).", "Together these used 11 vCPU-minutes."]}}